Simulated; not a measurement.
{"material": "perovskite SrTiO₃, as a (001) film at +3% biaxial strain", "wanted": "its permittivity, soft modes and gap, as a capacitor's dielectric", "series": ["perovskite SrTiO₃, as a (001) film under biaxial strain: the strain changes", "perovskite SrTiO₃, as a (hkl) film at +3% biaxial strain: the film's plane changes", "perovskite ATiO₃, as a (001) film at +3% biaxial strain: A changes", "perovskite SrMO₃, as a (001) film at +3% biaxial strain: M changes"], "method": "Plane-wave PAW DFT in VASP 6.6.1 (a patched build, r10), at 0 K and without spin, in a neutral periodic cell, Sr₄Ti₄O₁₂. It has a cutoff of 600 eV, mostly the GW potentials, a correction for Pulay stress, and 16 k-points, moved a quarter of a step off Γ. The learned potential PET-MAD searched for distortions from 34 shaken starts, in 2 orientations, and PBEsol relaxed its lowest 2 minima and went on from the lowest. Each functional relaxed the atoms and the lattice itself, and went on downhill wherever a vibration at Γ was unstable, alone or with a strain, whose stiffness was taken from the learned potential. So only distortions with this cell's period were tried. The film is a bulk cell with no surfaces, which can stretch and shear out of its plane. Its strain is counted from the stress-free cell's lattice in the same functional, made cubic at its own volume, and is positive in tension. Force constants are by central differences: along all 57 directions in PBEsol, and along the soft and polar ones (10 in r²SCAN+rVV10 and 10 in the LDA) in the others, with PBEsol's between the rest. Optical permittivities and Born charges are by perturbation theory, which VASP doesn't have for meta-GGAs. So each permittivity that is labelled r²SCAN+rVV10 has that functional's structure and forces, but PBEsol's optical part and Born charges on that structure. For fields of 1 MV/cm, the atoms are relaxed at fixed strain under the field's forces on their zero-field Born charges, with the symmetry that the field leaves. Gaps are on a finer mesh through Γ. A hybrid's is for the r²SCAN+rVV10 structure, as PBEsol's gap there plus the hybrid's change from it on a coarse mesh. The dielectric-dependent hybrid is PBE0 with its share of exact exchange set to 1 over PBEsol's mean optical permittivity there.", "definitions": "Permittivities are relative and at fixed strain, for one domain with classical ions at 0 K, and have no part from moving walls, hopping defects or carriers. a, b and c are the conventional axes of the ideal perovskite structure, as this cell deforms them. Where it shears them, values along a, b and c are along the three perpendicular directions that lie nearest to them. A mean is a third of the trace. A numerical range is for every force constant being 0.1 eV/Å² stiffer or softer, and a permittivity is given as over a value where a direction that carries a dipole is too flat to resolve. The permittivity between two fields is the change in electric displacement over the change in field, each applied to the relaxed cell. An axis's soft mode is the lowest transverse vibration that gives at least a tenth of the ions' permittivity along it, or else the one that gives most. Where several give about a tenth, a slight change in the forces can change which that is. Even with no strain, a film's plane can split equal vibrations, and so their share. A negative frequency is an imaginary one. A polar distortion is one that allows a polarisation which the ions on their ideal sites wouldn't, and may be only a dopant's off-centring. Shifts are from the nearest ideal sites, less the anions' mean shift. Their polarisation has no part from the electrons, and includes that of the atoms that move around a dopant or vacancy, which isn't ferroelectricity. Space groups hold within 0.012 Å, and coordinations are Hoppe's effective ones. A cell's framework is the bonds of the cations on Ti's sites, up to 1.3 times each one's mean length. The cell counts as its phase while it keeps most of the ideal framework's bonds, gains few others, and keeps roughly its shape, so it may be tilted, distorted, or rebuilt around a dopant.", "known_errors": ["Against measurements, where the first method is judged by marks that were set beforehand. In these checks alone, a cell with any polar distortion counts as having a 1/ε of 0, since none of the measured crystals is ferroelectric.", "1/ε of titanates and KTaO₃ at room temperature, in r²SCAN+rVV10, PBEsol and the LDA: 5 values are off by a mean 46%, 61% and 32%, or with signs −43%, −61% and −12% (mark 20%). That misses. Scored again afterwards, with each polar cell's own permittivity: 5 values are off by a mean 36%, 42% and 32%, or with signs −33%, −41% and −12%.", "1/ε of rutile, titanates and BaZrO₃ under 50 K, in r²SCAN+rVV10, PBEsol and the LDA: 6 values are off by a mean 32%, 49% and 31%, or with signs −27%, −49% and −2.7% (mark 20%). That misses.", "1/ε between undoped oxides or their axes, in r²SCAN+rVV10, PBEsol and the LDA: 20 changes are off by 23%, 24% and 26% of their mean size (mark 50%); the sign is right in 20, 20 and 20 of 20 (mark 80%). That passes. Scored again afterwards, with each polar cell's own permittivity: 20 changes are off by 24%, 26% and 26% of their mean size; the sign is right in 20, 19 and 20 of 20.", "Whether a crystal, alloy or strained film is ferroelectric when cold, in r²SCAN+rVV10, PBEsol and the LDA: it's right in 17, 15 and 17 of 19 (mark 80%). That passes.", "Anatase's soft mode under strain, with no measurement on strained rutile, in r²SCAN+rVV10, PBEsol and the LDA: 3 changes are off by 113%, 121% and 62% of their mean size (mark 50%); the sign is right in 3, 3 and 3 of 3 (mark 100%). That misses.", "SrTiO₃'s permittivity between ±1 MV/cm at room temperature, from a fit that is probably extrapolated, and which of two directions in rutile a field lowers more, in r²SCAN+rVV10, PBEsol and the LDA: 1 value is off by 39%, 54% and 17%, or with signs 39%, 54% and 17% (mark 30%); the sign is right in 1, 1 and 1 of 1 (mark 100%). That misses.", "Undoped oxides' soft modes at room temperature, in r²SCAN+rVV10, PBEsol and the LDA: 11 values are off by a mean 17%, 27% and 15%, or with signs −14%, −27% and −9% (mark 15%). That misses.", "Lattice constants from rutile to RuO₂, IrO₂ and SnO₂, in r²SCAN+rVV10, PBEsol and the LDA: 6 changes are off by 10%, 17% and 16% of their mean size (mark 20%); the sign is right in 6, 6 and 6 of 6 (mark 100%). That passes.", "Undoped oxides' lattice constants at room temperature, in r²SCAN+rVV10, PBEsol and the LDA: 12 values are off by a mean 0.2%, 0.3% and 1.2%, or with signs −0.2%, −0.3% and −1.2% (mark 0.5%). That passes.", "Undoped oxides' optical permittivity, which for the first method is PBEsol's on its structure, in r²SCAN+rVV10, PBEsol and the LDA: 7 values are off by a mean 15%, 16% and 15%, or with signs 15%, 16% and 15% (mark 10%). That misses.", "Undoped oxides' gaps, mostly optical ones, in HSE06, the dielectric-dependent hybrid, r²SCAN+rVV10, PBEsol and the LDA: 18 values are off by a mean 8%, 6%, 29%, 42% and 40%, or with signs −2.6%, 3.0%, −29%, −42% and −40% (mark 10%); 11 changes are off by 38%, 20%, 38%, 48% and 43% of their mean size (mark 50%); the sign is right in 10, 11, 10, 9 and 10 of 11 (mark 80%). That passes.", "Undoped SrTiO₃ is slightly ferroelectric here in r²SCAN+rVV10 and PBEsol, but not in the LDA, so a change that undoes this can raise its permittivity. The real crystal isn't polar even when cold, because of its ions' quantum motion, which is left out here.", "A ferroelectric cell's permittivity is that of one frozen domain. So a dopant or strain that makes it more polar can lower it here, and yet raise it at room temperature, by bringing the Curie point nearer. No such permittivity has a check against measurements.", "A finer k-mesh moved a soft mode's force constant by up to 0.1 eV/Å² in rutile, anatase and SrTiO₃, which is about 3% of a permittivity of 100, and 30% of one of 1,000. Equivalent axes can differ by as much. Four cases were repeated whole on finer meshes, which moved their gaps by under 1%.", "In the first 63 repeats in Quantum ESPRESSO, with other potentials, PBEsol's 1/ε differed by a median 3%. Soft crystals differed more: KTaO₃'s permittivity was about 330 here and 2,500 there, and BaO's 109 and 75.", "The learned potential slightly favours polar forms. Of the first 135 cells that were searched again from another seed, two ended lower, by 1 and 4 meV per formula unit. "], "doubts": ["Some of these results are doubtful; see the notes after them."], "static_permittivity_normal_to_the_film": {"r²SCAN+rVV10": 64.1, "PBEsol": 69.5, "LDA": 61.7}, "static_permittivity_along_a_b_c": {"r²SCAN+rVV10": [45.8, 45.8, 64.1], "PBEsol": [46.7, 46.7, 69.5], "LDA": [52.0, 52.0, 61.7]}, "mean_static_permittivity": {"r²SCAN+rVV10": 51.9, "PBEsol": 54.3, "LDA": 55.2}, "principal_static_permittivities": {"r²SCAN+rVV10": [30.1, 61.4, 64.1], "PBEsol": [30.2, 63.1, 69.5], "LDA": [34.9, 61.7, 69.0]}, "optical_permittivity_along_a_b_c": {"PBEsol on the r²SCAN+rVV10 structure": [5.46, 5.46, 5.95], "PBEsol": [5.43, 5.43, 5.9], "LDA": [5.59, 5.59, 6.02]}, "normal to the film": {"static_permittivity's_numerical_range": {"r²SCAN+rVV10": [62.2, 66.6], "PBEsol": [66.1, 75.0], "LDA": [59.4, 64.8]}, "permittivity_between_fields_of_±1_MV_per_cm": {"r²SCAN+rVV10": 63.0, "PBEsol": 68.0, "LDA": 61.4}, "polarisation_gained_in_each_field_uC_per_cm2": {"r²SCAN+rVV10": [5.49, 5.49], "PBEsol": [5.93, 5.93], "LDA": [5.35, 5.35]}, "energy_stored_in_each_field_J_per_cm3": {"r²SCAN+rVV10": [2.73, 2.73], "PBEsol": [2.93, 2.93], "LDA": [2.67, 2.67]}}, "soft_mode_along_a_b_c_per_cm": {"r²SCAN+rVV10": [67, 67, 150], "PBEsol": [65, 65, 67], "LDA": [65, 65, 78]}, "its_share_of_the_ions'_permittivity": {"r²SCAN+rVV10": [0.2, 0.2, 0.28], "PBEsol": [0.26, 0.26, 0.15], "LDA": [0.25, 0.25, 0.13]}, "the_cell's_lowest_and_highest_optical_vibration_per_cm": {"PBEsol": [65, 802]}, "gap_eV": {"r²SCAN+rVV10": 2.79, "PBEsol": 2.44, "LDA": 2.35, "HSE06": 3.93, "dielectric-dependent hybrid": 4.02}, "dielectric-dependent_hybrid's_share_of_exact_exchange": 0.178, "space_group": {"r²SCAN+rVV10": "Ima2, with a polar distortion", "PBEsol": "Ima2, with a polar distortion", "LDA": "Ima2, with a polar distortion"}, "a_b_c_A": {"r²SCAN+rVV10": [4.014, 4.014, 3.816], "PBEsol": [4.01, 4.01, 3.805], "LDA": [3.969, 3.969, 3.771]}, "angles_deg": {"r²SCAN+rVV10": [90.0, 90.0, 90.0], "PBEsol": [90.0, 90.0, 90.0], "LDA": [90.0, 90.0, 90.0]}, "volume_per_formula_unit_A3": {"r²SCAN+rVV10": 61.5, "PBEsol": 61.18, "LDA": 59.41}, "mean_polar_shift_of_Ti_along_a_b_c_A": {"r²SCAN+rVV10": [-0.143, 0.143, 0.0], "PBEsol": [-0.15, 0.15, 0.0], "LDA": [-0.133, 0.133, 0.0]}, "polarisation_of_the_ions'_shifts_by_formal_charges_uC_per_cm2": {"r²SCAN+rVV10": 29.9, "PBEsol": 31.9, "LDA": 29.2}, "mean_angle_at_the_anions_that_join_octahedra_deg": {"r²SCAN+rVV10": 167.8, "PBEsol": 166.4, "LDA": 166.6}, "as_a_film": {"normal_along_a_b_c": [0.0, 0.0, 1.0], "mean_stress_in_the_plane_GPa": {"r²SCAN+rVV10": 5.9, "PBEsol": 5.4, "LDA": 6.7}, "energy_over_the_stress-free_cell_meV_per_formula_unit": {"r²SCAN+rVV10": 72.8, "PBEsol": 64.0, "LDA": 80.1}}, "what_explains_them_in_r²SCAN+rVV10": {"by_element": {"Sr": {"mean_bond_A": 2.752, "shortest_bond_A": 2.634, "coordination": 11.0, "largest_shift_A": 0.17, "mean_PBEsol_born_charge_along_a_b_c_e": [2.6, 2.6, 2.49]}, "Ti": {"mean_bond_A": 1.932, "shortest_bond_A": 1.861, "coordination": 5.2, "largest_shift_A": 0.2, "mean_PBEsol_born_charge_along_a_b_c_e": [5.78, 5.78, 6.95]}, "O": {"largest_shift_A": 0.19, "mean_PBEsol_born_charge_along_a_b_c_e": [-2.79, -2.79, -3.15]}}, "framework's_bonds": {"ideal": 24, "lost": 0, "new": 0}, "valence_edge": {"over_the_mean_potential_at_the_oxygen_cores_eV": 122.13, "elements'_shares": {"O": 0.97}}, "conduction_edge": {"over_the_mean_potential_at_the_oxygen_cores_eV": 124.92, "elements'_shares": {"Ti": 0.91, "O": 0.06}}}, "changes": {"from": "perovskite SrTiO₃, as a (001) film at 0% biaxial strain", "1000 over the static permittivity normal to the film": {"r²SCAN+rVV10": 14.0, "PBEsol": 10.8, "LDA": 14.5, "methods_agree_on_the_sign": "yes"}, "1000 over the mean static permittivity": {"r²SCAN+rVV10": 17.2, "PBEsol": 14.4, "LDA": 17.6, "methods_agree_on_the_sign": "yes"}, "the permittivity between fields of ±1 MV/cm normal to the film": {"r²SCAN+rVV10": -184.0, "PBEsol": -190.0, "LDA": -185.6, "methods_agree_on_the_sign": "yes"}, "the gap, in eV": {"r²SCAN+rVV10": 0.39, "PBEsol": 0.32, "LDA": 0.39, "HSE06": 0.42, "dielectric-dependent hybrid": 0.58, "methods_agree_on_the_sign": "yes"}}, "r²SCAN+rVV10_structure": {"cell_A": [[4.014, 4.014, 0.0], [4.014, -4.014, 0.0], [0.0, 0.0, -7.632]], "fractional_positions": {"Sr": "0.9973 0.9834 0.5000; 0.0027 0.9834 0.0000; 0.5027 0.4834 0.5000; 0.4973 0.4834 0.0000", "Ti": "0.0000 0.4774 0.7500; 0.0000 0.4774 0.2500; 0.5000 0.9774 0.7500; 0.5000 0.9774 0.2500", "O": "0.9675 0.5184 0.5000; 0.0325 0.5184 0.0000; 0.2448 0.2604 0.7340; 0.5325 0.0184 0.5000; 0.2448 0.2604 0.2660; 0.4675 0.0184 0.0000; 0.2552 0.7604 0.7340; 0.2552 0.7604 0.2660; 0.7552 0.2604 0.7660; 0.7448 0.7604 0.7660; 0.7552 0.2604 0.2340; 0.7448 0.7604 0.2340"}}, "notes_on_the_results": {"doubts": ["In r²SCAN+rVV10, PBEsol and the LDA the cell is polar, so its permittivity may be a frozen ferroelectric's, and far from that at room temperature."]}, "run_times": ["a search with the learned potential PET-MAD, 2 runs (20 atoms): 59 to 157 s each on 16 vCPUs (AMD EPYC, Intel Xeon).", "PBEsol relaxation in VASP, 5 runs (20 atoms): 125 to 962 s each on 16 vCPUs (AMD EPYC, Intel Xeon).", "PBEsol forces on displaced atoms in VASP, 4 runs (20 atoms): 871 to 1,289 s each on 16 vCPUs (AMD EPYC).", "r²SCAN+rVV10 relaxation in VASP, 3 runs (20 atoms): 293 to 1,237 s each on 16 vCPUs (AMD EPYC).", "PBEsol permittivity and Born charges by perturbation theory in VASP, 3 runs (20 atoms): 657 to 1,308 s each on 16 vCPUs (AMD EPYC).", "r²SCAN+rVV10 forces on displaced atoms in VASP, 5 runs (20 atoms): 593 to 1,008 s each on 16 vCPUs (AMD EPYC).", "r²SCAN+rVV10 relaxation under constant forces in VASP (20 atoms): 877 s on 16 vCPUs (Intel Xeon).", "r²SCAN+rVV10 levels on a fine mesh in VASP (20 atoms): 543 s on 16 vCPUs (AMD EPYC).", "PBEsol relaxation under constant forces in VASP (20 atoms): 144 s on 16 vCPUs (Intel Xeon).", "PBEsol levels on a fine mesh in VASP, 3 runs (20 atoms): 114 to 275 s each on 16 vCPUs (AMD EPYC, Intel Xeon).", "LDA relaxation in VASP, 2 runs (20 atoms): 222 to 856 s each on 16 vCPUs (AMD EPYC).", "LDA forces on displaced atoms in VASP, 3 runs (20 atoms): 135 to 450 s each on 16 vCPUs (AMD EPYC).", "LDA permittivity and Born charges by perturbation theory in VASP (20 atoms): 842 s on 16 vCPUs (AMD EPYC).", "LDA relaxation under constant forces in VASP (20 atoms): 169 s on 16 vCPUs (AMD EPYC).", "LDA levels on a fine mesh in VASP (20 atoms): 96 s on 16 vCPUs (Intel Xeon).", "HSE06 single point in VASP, 2 runs (20 atoms): 371 to 411 s each on 32 vCPUs (AMD EPYC).", "dielectric-dependent hybrid single point in VASP (20 atoms): 360 s on 32 vCPUs (Intel Xeon)."]}